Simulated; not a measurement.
{"formula": "Rb3TlIn2O6", "space_group": "C2/m", "property": "effective masses", "method": {"name": "r²SCAN without spin–orbit coupling or phonons, as the bare bands' conductivity masses, averaged over each edge's carriers at 300 K", "program": "The DFT code and BoltzTraP2 26.3.1", "known_error": "We have no test on bands as narrow as its holes', whose masses depend strongly on the functional, and whose real carriers often hop as small polarons, while in our tests the electrons' masses of 12 semiconductors were 8% off HSE06's."}, "notes": ["A carrier's mass is the harmonic mean over directions.", "The distance to the next band is the least at one k-point, among the states within 0.1 eV of the edge.", "Coordinates of k are in the reciprocal axes of the conventional cell.", "The remaining notes are on the crystal's structure and ground state.", "The gap of an oxide of Zn, Cd, In or tetravalent Sn in r²SCAN is often half the real one."], "values": {"electron_mass_mₑ": 0.33, "electron_masses_by_direction_mₑ": {"along a": 0.3, "along b": 0.31, "normal to the ab plane": 0.4}, "electron_density_of_states_mass_mₑ": 0.33, "effective_density_of_conduction_states_at_300_K_per_cm3": 4.7e+18, "conduction_bottom_at": "Γ", "distance_to_the_next_conduction_band_eV": 3.13, "hole_mass_mₑ": 4.0, "hole_masses_by_direction_mₑ": {"at 18° from [10−1]": 2.4, "along b": 5.6, "at 10° from [101]": 6.8}, "hole_density_of_states_mass_mₑ": 10, "effective_density_of_valence_states_at_300_K_per_cm3": 8.2e+20, "valence_top_at": "near k = (0.35, 1, −0.05)", "distance_to_the_next_valence_band_eV": 0.0}, "structure": {"cell": {"a": 5.872, "b": 10.173, "c": 6.693, "beta": 107}, "sites": [["Rb", "2a", 0, 0, 0], ["Rb", "4g", 0, 0.3351, 0], ["Tl", "2d", 0, 0.5, 0.5], ["In", "4h", 0, 0.1668, 0.5], ["O", "4i", 0.214, 0, 0.6774], ["O", "8j", 0.2322, 0.3272, 0.6783]], "relaxed_in": "r²SCAN", "starting_structure": "a calculated one from the Alexandria database"}, "ground_state": {"method": "r²SCAN", "program": "dft", "energy_above_hull_meV_per_atom": 2, "magnetic_order": "none"}, "run_times": {"this_property": ["r²SCAN single point with band energies, 5 runs (12 atoms, 48 k-points): from 6 s (bands at 287 k-points) to 9 s (bands at 320 k-points) on 16 vCPUs (AMD EPYC), summing to 37 s.", "r²SCAN single point with band energies (12 atoms, 48 k-points, bands at 1 k-point): 7 s on 4 vCPUs (AMD EPYC).", "BoltzTraP2, band interpolation and Boltzmann transport (12 atoms, 8 bands, 599 irreducible k-points): 11 s on 4 vCPUs (Intel Xeon).", "Together these used 11 vCPU-minutes."]}}